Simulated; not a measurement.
{"guest": "P", "face": "tetragonal MoSi₂(112)", "about": "P in place of Si, from the face inwards. That bears on whether it gathers at the face of a growing film of MoSi2, or is buried in it. The face was cut from the crystal with a = 3.22, c = 7.87 Å, with Si outermost. Its outer atoms shift off their symmetric places, in patterns that lie within 0.02 eV a cell of one another.", "method": "Plane-wave PAW DFT in VASP 6.6.1, with its usual datasets at 450 eV. rev-vdW-DF2 made the structures, from the proposals of the learned potential PET-MAD. RPBE, BEEF-vdW and r²SCAN+rVV10 are single points on those, with all lengths scaled to each one's own lattice. The face is an ideal one, in a small cell with no other defect, and energies are electronic unless they say otherwise. The slab is Mo20Si48, 10.3 Å thick with its lowest 20 atoms held, in a cell of 0.83 nm² by 24 Å. Its k-mesh is 3×2 shifted for structures and 4×4 shifted for energies, which are extrapolated from a Gaussian smearing of 0.2 eV, and have a dipole correction. The slab's runs have no spin, and each state was tested for a magnet from one start in rev-vdW-DF2. As the clean slab relaxed, an atom moved by 0.34 Å from the ideal cut. Against rev-vdW-DF2's, lengths are +0.5% in RPBE, +0.0% in BEEF-vdW, -0.5% in r²SCAN+rVV10. The guest is counted from PH3 less 3/2 H2, in the gas, and the atom that it replaces from solid Si, which needn't be in equilibrium with this compound.", "search": "One Si atom was replaced in each of 4 of its planes. At each site, PET-MAD relaxed 32 starts up to 1.5 Å off the site, and DFT the lowest one or two that stayed within 2.4 Å of it and left the other atoms on theirs. Any structure in which whole planes of the film had slid was set aside, even if lower, since these values are for the unfaulted film. The guest may be lower between the atoms, on top of the face, or where a neighbour has filled the site, none of which is sought here, and nor is any barrier.", "known_errors": ["Our check against measurements, mostly quoted ones, had only lone atoms in pure metals, with no halogen and only two on a lattice site. It added the interstitials' zero-point energies. For the deepest H's energy against the enthalpy of solution in the bulk, in 14 cases (H), rev-vdW-DF2 was off by a mean 0.11 eV (24% of their mean size), and by 21% in the changes between them, which met our mark. The first figure is 42% in RPBE, 52% in BEEF-vdW and 23% in r²SCAN+rVV10. For the face's state against the deepest, beside the enthalpy of segregation, in 15 cases (C, S, Si and H), rev-vdW-DF2 was off by a mean 0.29 eV (23% of their mean size), and by 56% in the changes between them, which missed our mark. The first figure is 25% in RPBE, 25% in BEEF-vdW and 30% in r²SCAN+rVV10. Those on a lattice site were off by 0.70 eV (50%) and 0.75 eV (79%), against measurements that we had marked beforehand as weak.", "In random samples, the differences between a case's states and tops moved by a mean 0.01 eV (1% of their mean size) and at most 0.10 eV, in 174 cases, with two more k-points each way in rev-vdW-DF2. Lone atoms' formation energies then moved by a mean 0.01 eV (1% of their mean size) and at most 0.14 eV, in 171 cases. The Bader charges' grid wasn't tested.", "Our DFT code, a second code with its own datasets, differed on the energies between states and tops by a mean 0.02 eV (1% of their mean size) and at most 0.14 eV, in 122 cases, and in r²SCAN+rVV10 by a mean 0.02 eV (1% of their mean size) and at most 0.15 eV, in 122 cases. It didn't repeat the formation energies.", "On lattice sites, a larger slab moved those differences in rev-vdW-DF2 by a mean 0.11 eV (13% of their mean size) and at most 0.53 eV, in 18 cases, and the formation energies by a mean 0.09 eV (5% of their mean size) and at most 0.59 eV, in 20 cases.", "Between the atoms, a larger slab moved those differences in rev-vdW-DF2 by a mean 0.08 eV (4% of their mean size) and at most 0.37 eV, in 9 cases, and the formation energies by a mean 0.05 eV (4% of their mean size) and at most 0.20 eV, in 9 cases.", "With three times the starts, on the same potential, 1 of 119 states and 1 of 15 tops were new or over 0.05 eV lower."], "sites": [{"site_under_the_outermost_atoms_Å": 0.0, "the_guest_lies": "in the site", "formation_energy_eV": {"rev-vdW-DF2": -0.65, "RPBE": -0.22, "BEEF-vdW": -0.54, "r²SCAN+rVV10": -0.53, "range": "0.43 eV, 89% of their mean size", "signs": "agree"}, "energy_over_that_at_4.4_Å_eV": {"rev-vdW-DF2": -0.33, "RPBE": -0.44, "BEEF-vdW": -0.44, "r²SCAN+rVV10": -0.47, "range": "0.14 eV, 33% of their mean size", "signs": "agree"}, "in_rev-vdW-DF2": {"move_off_the_site_Å": 0.63, "height_over_the_clean_face's_outermost_atoms_Å": 0.17, "nearest_neighbours_Å": {"Si": [2.34, 2.63, 2.84], "Mo": [2.61, 2.67]}, "bader_charge_e": -0.59, "largest_move_of_a_film_atom_Å": 0.46, "it_and_its_neighbours_Å": "P 0.00 0.00 0.17; Si 1.89 1.21 -0.50; Mo -0.39 -2.21 -1.15; Si -0.40 0.05 -2.42; Mo -0.39 2.29 -1.14; Si 1.88 -1.09 -1.65"}}, {"site_under_the_outermost_atoms_Å": 0.5, "the_guest_lies": "in the site", "formation_energy_eV": {"rev-vdW-DF2": -0.75, "RPBE": -0.27, "BEEF-vdW": -0.6, "r²SCAN+rVV10": -0.57, "range": "0.48 eV, 88% of their mean size", "signs": "agree"}, "energy_over_that_at_4.4_Å_eV": {"rev-vdW-DF2": -0.43, "RPBE": -0.49, "BEEF-vdW": -0.5, "r²SCAN+rVV10": -0.51, "range": "0.08 eV, 17% of their mean size", "signs": "agree"}, "in_rev-vdW-DF2": {"move_off_the_site_Å": 0.07, "height_over_the_clean_face's_outermost_atoms_Å": -0.52, "nearest_neighbours_Å": {"Si": [2.46, 2.55, 2.84, 2.86], "Mo": [2.52, 2.56, 2.57]}, "bader_charge_e": -0.72, "largest_move_of_a_film_atom_Å": 0.42, "it_and_its_neighbours_Å": "P 0.00 0.00 -0.52; Si 0.00 -2.24 -1.53; Mo 0.00 0.00 -3.04; Si -0.01 2.30 -1.61; Mo -2.25 1.07 -1.14; Mo 2.25 1.07 -1.14; Si 2.48 -1.26 0.05; Si -2.51 -1.26 0.04"}}, {"site_under_the_outermost_atoms_Å": 2.5, "the_guest_lies": "in the site", "formation_energy_eV": {"rev-vdW-DF2": -0.34, "RPBE": 0.21, "BEEF-vdW": -0.11, "r²SCAN+rVV10": -0.06, "range": "0.55 eV, 306% of their mean size", "signs": "differ"}, "energy_over_that_at_4.4_Å_eV": {"rev-vdW-DF2": -0.02, "RPBE": -0.01, "BEEF-vdW": -0.02, "r²SCAN+rVV10": 0.01, "range": "0.03 eV, of values near zero", "signs": "too near zero to tell"}, "in_rev-vdW-DF2": {"move_off_the_site_Å": 0.04, "height_over_the_clean_face's_outermost_atoms_Å": -2.47, "nearest_neighbours_Å": {"Mo": [2.55, 2.55, 2.56, 2.57, 2.65], "Si": [2.55, 2.6, 2.63, 2.71, 2.72]}, "bader_charge_e": -0.68, "largest_move_of_a_film_atom_Å": 0.17, "it_and_its_neighbours_Å": "P 0.00 0.00 -2.47; Mo 0.00 -0.01 -5.02; Si -0.06 -0.11 0.07; Mo 0.00 2.19 -1.17; Mo -2.24 1.10 -3.07; Mo 2.24 1.10 -3.07; Si 0.00 2.28 -3.73; Si 0.00 -2.31 -3.72; Mo 0.00 -2.31 -1.17; Si 2.28 -1.15 -1.55; Si -2.29 -1.15 -1.56"}}, {"site_under_the_outermost_atoms_Å": 4.4, "the_guest_lies": "in the site", "formation_energy_eV": {"rev-vdW-DF2": -0.31, "RPBE": 0.22, "BEEF-vdW": -0.1, "r²SCAN+rVV10": -0.06, "range": "0.53 eV, 307% of their mean size", "signs": "differ"}, "in_rev-vdW-DF2": {"move_off_the_site_Å": 0.03, "height_over_the_clean_face's_outermost_atoms_Å": -4.37, "nearest_neighbours_Å": {"Mo": [2.53, 2.57, 2.58, 2.58, 2.62], "Si": [2.63, 2.67, 2.67, 2.69, 2.86]}, "bader_charge_e": -0.65, "largest_move_of_a_film_atom_Å": 0.09, "it_and_its_neighbours_Å": "P 0.00 0.00 -4.37; Mo 0.00 2.18 -3.10; Mo 0.00 -0.04 -6.95; Mo 2.25 1.08 -5.03; Mo -2.25 1.08 -5.03; Mo 0.00 -2.29 -3.09; Si 0.00 2.26 -5.71; Si 2.30 -1.19 -3.70; Si -2.30 -1.19 -3.70; Si 0.00 -2.34 -5.70; Si -0.01 -0.03 -1.51"}}], "run_times": ["rev-vdW-DF2 single points on a crystal at several volumes in VASP, 2 runs (2 to 3 atoms): 395 to 444 s each on 16 vCPUs (AMD EPYC).", "RPBE single points on a crystal at several volumes in VASP, 2 runs (2 to 3 atoms): 23 to 72 s each on 16 vCPUs (AMD EPYC).", "BEEF-vdW single points on a crystal at several volumes in VASP, 2 runs (2 to 3 atoms): 395 to 454 s each on 16 vCPUs (AMD EPYC).", "r²SCAN+rVV10 single points on a crystal at several volumes in VASP, 2 runs (2 to 3 atoms): 367 to 568 s each on 16 vCPUs (AMD EPYC).", "a search with the learned potential PET-MAD, 5 runs (68 atoms): 63 to 85 s each on 16 vCPUs (AMD EPYC).", "rev-vdW-DF2 relaxation of a slab in VASP, with the learned potential PET-MAD choosing the steps, 9 runs (68 atoms): 392 to 1,914 s each on 16 vCPUs (AMD EPYC, Intel Xeon).", "rev-vdW-DF2 single point on a slab in VASP, with Bader's charges by critic2, 5 runs (68 atoms): 476 to 786 s each on 16 vCPUs (AMD EPYC, Intel Xeon).", "RPBE, BEEF-vdW and r²SCAN+rVV10 single points on a slab in VASP, 5 runs (68 atoms): 2,379 to 4,030 s each on 16 vCPUs (AMD EPYC, Intel Xeon).", "rev-vdW-DF2 test for spin in VASP, 5 runs (68 atoms): 686 to 1,389 s each on 16 vCPUs (AMD EPYC, Intel Xeon).", "rev-vdW-DF2 relaxation of a molecule, and its single points in four functionals, in VASP, 2 runs (2 to 4 atoms): 132 to 197 s each on 16 vCPUs (AMD EPYC)."]}